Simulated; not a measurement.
{"formula": "TlBiTe2", "space_group": "R-3m", "property": "self-trapping of a carrier as a small polaron", "of": {"carrier": "hole"}, "method": {"name": "r²SCAN+rVV10 supercell at one k-point, searched from several distortions in PBEsol, with the carrier's self-interaction avoided by taking its energy from an orbital of the distorted, neutral cell and its forces from a run with a twentieth of it", "program": "VASP 6.6.1, with our DFT code for the permittivities", "known_error": "In 34 cases in oxides and halides, of which only three were free holes, it agreed with measurement on whether a carrier traps itself."}, "notes": ["A starting distortion around a single atom was calculated for Te, Tl and Bi.", "The values leave out spin–orbit coupling.", "The remaining notes are on the crystal's structure and ground state.", "Without spin–orbit coupling, the gap in r²SCAN+rVV10 of a compound of Pb, Bi or Po can be far wider than the real one, as it is in PbTe and Bi₂Te₃.", "With spin–orbit coupling a gap in r²SCAN+rVV10 is usually too narrow, so it needn't be nearer the real one than the gap without."], "structure": {"cell": {"a": 4.522, "c": 23.504}, "sites": [["Tl", "3a", 0, 0, 0], ["Bi", "3b", 0, 0, 0.5], ["Te", "6c", 0, 0, 0.242]], "relaxed_in": "r²SCAN+rVV10", "starting_structure": "a calculated one from the Materials Project"}, "values": {"trapping_energy_eV": 0.0}, "ground_state": {"method": "r²SCAN+rVV10", "program": "our DFT code", "energy_above_hull_meV_per_atom": 0, "magnetic_order": "none"}, "notes_on_the_results": {"notes": ["The supercell has 48 atoms, and its images lie 12.2 Å apart. In that cell, at one mean-value k-point, away from Γ, VASP relaxed five starting distortions with PBEsol, in which none bound the hole, and then the likeliest of them with r²SCAN+rVV10. In r²SCAN+rVV10, at that k-point, the undistorted cell's highest filled orbital is 59% on Te, 24% on Tl and 18% on Bi, counting only what lies within spheres about the atoms.", "No self-trapped hole was found. From the likeliest starting structure it spread too far to count as localised in both functionals, even when the forces that it exerts on the atoms were artificially increased. So the trapping energy is given as 0. A large polaron, wider than the cell, isn't ruled out."]}, "run_times": {"this_property": ["Our DFT code, r²SCAN single point, 2 runs (4 atoms): 7 s (64 k-points) and 10 s (256 k-points) on 4 vCPUs (AMD EPYC).", "Our DFT code, r²SCAN single point with band energies, 3 runs (4 atoms, 196 k-points): from 5 s (bands at 11 k-points) to 15 s (bands at 98 k-points) on 4 vCPUs (AMD EPYC), summing to 27 s.", "Our DFT code, r²SCAN DFPT Γ-point phonons, permittivity and Born charges with their ground state (4 atoms, 256 k-points, further k-points of its own for the field's response): 3.3 min on 4 vCPUs (Intel Xeon Platinum 8175M).", "pydefect, finite-size charge corrections: 3 s on 4 vCPUs (Intel Xeon)."]}}